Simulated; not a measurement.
{"formula": "Hf2Ni9Sn", "space_group": "P4/mmm", "property": "optical response and colour of a metal", "method": {"name": "r²SCAN", "program": "dft", "known_error": "In our tests on 21 metals, its reflectance near 633 nm missed the measured one by 4 percentage points in the median, but by 19 to 28 in copper, TiN and AuAl₂, and in an earlier test by 38 in VN."}, "notes": ["The spectrum is that of independent particles, without local fields or spin–orbit coupling. The free electrons' damping isn't calculated, but taken as 0.1 eV. The transitions between bands are smeared by 0.1 eV, and their lifetimes, which would smooth peaks and dips, are left out.", "A reflectance is a flat surface's at normal incidence, and the colour is that of its mirror reflection in daylight. They and ε are means over polarisations. The film is free-standing and has that mean ε, and the sunlight is AM1.5G. The sphere is far smaller than the wavelength, and a value for a range is a mean over photon energy.", "The lowest plasmon is taken as the first energy at which ε₁ rises through zero with an ε₂ under 2, or under 5 if that zero is sharp. The strongest peak of energy loss can lie far higher. Over 8 eV ε₁ often grazes zero, so the plasmon can be many eV wide, and another zero could have counted. Its energy hasn't been tested against measurement."], "values": {"unscreened_plasma_energy_of_free_electrons_eV": 2.0, "least_unscreened_plasma_energy_over_polarisations_eV": 1.21, "polarisation_of_plasmon_and_onset": "across c", "lowest_plasmon_eV": 15.75, "interband_onset_eV": null, "reflectance_percent": {"450 nm": 54, "550 nm": 62, "633 nm": 65, "650 nm": 66}, "permittivity_at_633_nm": {"ε1": -6.9, "ε2": 33}, "interband_ε2": {"0.5 eV": 15, "0.75 eV": 26, "1 eV": 52, "1.25 eV": 40, "1.5 eV": 50, "2 eV": 31, "3 eV": 17, "5 eV": 8.5}, "plasmonic_quality_−ε1/ε2_at_633_nm": 0.21, "colour_CIELAB": {"L*": 83, "a*": 0, "b*": 8, "C*": 8}, "sunlight_absorbed_by_an_opaque_piece_percent": 39, "daylight_through_a_10_nm_film_percent": 17, "width_of_hyperbolic_range_eV": 0.0, "absorption_of_a_small_sphere_in_water_um2_per_um3": {"400 to 700 nm": 12, "700 to 1350 nm": 2.4}, "mean_interband_ε2_from_800_to_2500_nm": 38}, "structure": {"cell": {"a": 3.695, "c": 11.048}, "sites": [["Hf", "2g", 0, 0, 0.3331], ["Ni", "1c", 0.5, 0.5, 0], ["Ni", "2e", 0, 0.5, 0.5], ["Ni", "2h", 0.5, 0.5, 0.3322], ["Ni", "4i", 0, 0.5, 0.167], ["Sn", "1a", 0, 0, 0]], "relaxed_in": "r²SCAN", "starting_structure": "a calculated one from the Alexandria database"}, "ground_state": {"method": "r²SCAN", "program": "dft", "energy_above_hull_meV_per_atom": 10, "magnetic_order": "none"}, "notes_on_the_results": {"notes": ["The free electrons' plasma energy is 2.00 eV (2.3 across c and 1.2 along c). The plasmon is given for light polarised across c, where the crystal conducts best. That polarisation's ε₁ first rises through zero at 0.30 eV, but with an ε₂ of 28 that is too damped to count as a plasmon. The lowest zero that is sharp, or has little loss, is the plasmon at 15.75 eV.", "Up to 8 eV, the mean ε₂ of the transitions between bands has local peaks of 52 at 1.0 eV and 54 at 1.6 eV. For light polarised across c, the ε₂ of the transitions between bands is already over 1 at 0.3 eV, the lowest energy that is looked at, so no onset is given. A clear window, in which it stays under 1 just above the plasmon, is looked for only where the plasmon lies under 5 eV.", "At 633 nm, depending on the polarisation, it reflects 63% across c and 70% along c, a contrast of 7 points.", "The absorption of a small sphere of it in water has no strong, clear peak between 0.5 and 5 eV, but rises to 62 μm² per μm³ by 5 eV. The sphere's plasmon needs ε₁ near −3.5 and a small ε₂.", "From 2.53 eV to 2.69 eV, ε₁ is negative for one polarisation and positive for another, and that is the widest of several such stretches. But to count as hyperbolic it has to be larger in size than ε₂ in both, and no such range is 0.05 eV wide. Within that stretch it comes nearest at 2.60 eV, where ε is 0.95 + 19i across c and −3.1 + 15i along c."]}, "run_times": {"this_property": ["r²SCAN single point with independent-particle optics (12 atoms, 392 k-points, 220 bands, k·p interpolation between the k-points): 4.5 min on 4 vCPUs (AMD EPYC)."]}}